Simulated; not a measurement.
{"material": "PbZrO₃/Sr₀.₅Pb₀.₅ZrO₃ on Ba₀.₅Pb₀.₅Zr₀.₅Sn₀.₅O₃(001)", "family": "junctions of perovskite oxides", "design": {"substrate": "Ba0.5Pb0.5Zr0.5Sn0.5O3", "face": "001", "first": "PbZrO3", "second": "Sr0.5Pb0.5ZrO3"}, "junction": "PbZrO₃/Sr₀.₅Pb₀.₅ZrO₃ on Ba₀.₅Pb₀.₅Zr₀.₅Sn₀.₅O₃(001)", "structure": "perovskite", "substrate": "Ba₀.₅Pb₀.₅Zr₀.₅Sn₀.₅O₃", "face": "(001)", "method": {"program": "dft", "version": "0.2.0 for most permittivities and relaxations of superlattices", "settings": "PAW at 520 eV. Each layer is relaxed in r²SCAN as a strained bulk crystal. Its band edges are those of a dielectric-dependent hybrid, which is PBE0 with its share of exact exchange set once to the inverse of the layer's electronic permittivity in r²SCAN. r²SCAN adds the shifts from a finer k-mesh and from spin–orbit coupling. The potentials at the atoms of an r²SCAN superlattice line up the two layers, whose middles are held while the interfaces relax, and the barriers are the mean of its two interfaces'."}, "check_against_measurements": {"summary": "The barrier for holes was compared with five measured junctions (Schafranek et al., 2011; Treske et al., 2015; Baniecki et al., 2017; Kim et al., 2019; Hoffmann et al., 2026), which are too few for a verdict. Two of the five are photoemission values that their authors think 0.3 and 0.4 eV too small, and two more junctions were left out since laboratories disagree. Its mean error was 0.58 eV in a value, more than the measured values' mean size of 0.34 eV, and 0.43 eV in a change between two junctions, which beats predicting no change (0.73 eV) only through one of the five. Two barriers calculated as 1.1 eV were measured as 0.16 and 0.30 eV, and one calculated as −0.54 eV as 0.15 eV. HSE06, which hadn't been chosen beforehand, did better on the same five, with 0.37 eV in a value and 0.16 eV in a change. The barrier for electrons did worse than predicting no change, with a mean error of 1.2 eV on six junctions, whose values were derived from valence offsets and gaps, or from tunnelling fits that their authors call underestimates (Kim et al., 2017 and 2019; Cho et al., 2021). Alloys and the gaps are unchecked.", "properties": {"barrier for holes": {"bar": "missed, with too few cases, an error in a change of 0.43 eV, against a bar of 0.35 and 0.73 for predicting no change, and an error in a value of 0.58 eV, against a bar of 0.17", "least_change_taken_as_resolved": "0.75 eV"}}, "failed": {"barrier for electrons": "an error in a change of 0.83 eV, against a bar of 0.13 and 0.27 for predicting no change"}}, "warnings": "An alloy is one small ordered cell, the interfaces are undoped, and the atoms don't vibrate. Whether a layer could be grown, or would relax its strain, separate or take another structure, is untested. Each bulk layer keeps a centre of inversion, so a ferroelectric is calculated unpolarised. The superlattice's free planes can polarise. In five junctions with a titanate, barring their moves in the plane changed the r²SCAN line-up by up to 0.05 eV. Relaxed in the DFT code's r²SCAN, eleven alloys' lattice constants lay from 0.1% below to 0.8% above the interpolated ones, so an alloy's strains can be out by that much. Two B cations in equal amounts are in rock-salt order, whose gap may be far from a random alloy's. The layers share an AO plane at one interface and a BO₂ plane at the other, and the barriers are the mean of the two. Those planes leave no charge even where the cations' valences differ, so any electron gas is left out.", "definitions": "The barrier for electrons is the second layer's conduction edge less the first's, and that for holes is the first's valence edge less the second's. Of the four methods, the last is the result, and the only one that the check against measurements speaks of. The substrate only sets the lattice in the plane. Strain is positive under tension, against a lattice that in an alloy is interpolated linearly between calculated ones.", "barriers_from_the_first_layer_into_the_second_eV": {"r²SCAN": {"electrons": 0.494, "holes": -0.145}, "HSE06": {"electrons": 0.643, "holes": -0.134}, "dielectric-dependent hybrid": {"electrons": 0.713, "holes": -0.006}, "that hybrid with spin–orbit coupling": {"electrons": 0.876, "holes": -0.021}}, "calculated_alignment": "between straddling and staggered, as one barrier is under 0.1 eV", "layers": [{"material": "PbZrO₃", "is_an_ordered_model_of_an_alloy": false, "strains_along_the_cell_vectors_in_the_plane_percent": [0.03, 0.03], "principal_strains_in_the_plane_percent": [0.03, 0.03], "strain_along_the_growth_percent": -0.14, "mean_bonds_A": {"Zr–O": 2.107}, "mean_B_O_B_angles_degrees": {"in the plane": 157.4, "across the plane": 157.4}, "electronic_permittivity_r2scan": 5.93, "share_of_exact_exchange": 0.169, "orbitals_of_the_edges_r2scan": {"valence": {"O 2p": 0.765, "Pb 6s": 0.226, "Pb 6p": 0.005}, "conduction": {"O 2s": 0.131, "O 2p": 0.056, "Zr 4s": 0.01, "Zr 5s": 0.012, "Zr 4d": 0.175, "Pb 6p": 0.616}}, "gap_eV": {"r²SCAN": 3.111, "HSE06": 3.696, "dielectric-dependent hybrid": 3.817, "that hybrid with spin–orbit coupling": 3.485}, "structure_before_relaxing_A": {"symbols": ["O", "O", "O", "O", "O", "O", "O", "O", "O", "O", "O", "O", "Zr", "Zr", "Zr", "Zr", "Pb", "Pb", "Pb", "Pb"], "cell": [[5.848, 0.0, 0.0], [0.0, 5.848, 0.0], [0.0, 0.0, 8.265304]], "positions": [[1.3158, 1.6082, -0.206645], [4.2398, 1.3158, 0.206645], [1.6082, 4.5322, -0.206645], [4.5322, 4.2398, 0.206645], [0.292383, 0.0, 2.066326], [2.631617, 2.924, 2.066326], [1.3158, 1.6082, 4.339297], [4.2398, 1.3158, 3.926007], [1.6082, 4.5322, 4.339297], [4.5322, 4.2398, 3.926007], [-0.292383, 0.0, 6.198978], [3.216383, 2.924, 6.198978], [0.0, 0.0, 0.0], [2.924, 2.924, 0.0], [0.0, 0.0, 4.132652], [2.924, 2.924, 4.132652], [2.924, 0.0, 2.066326], [0.0, 2.924, 2.066326], [2.924, 0.0, 6.198978], [0.0, 2.924, 6.198978]]}, "structure_after_relaxing_A": {"symbols": ["O", "O", "O", "O", "O", "O", "O", "O", "O", "O", "O", "O", "Zr", "Zr", "Zr", "Zr", "Pb", "Pb", "Pb", "Pb"], "cell": [[5.848, 0.0, 0.0], [0.0, 5.848, 0.0], [0.0, 0.0, 8.255794]], "positions": [[1.270977, 1.650948, 7.942329], [4.194977, 1.273052, 0.313465], [1.653023, 4.574948, 7.942329], [4.577023, 4.197052, 0.313465], [0.410736, 0.045976, 2.063948], [2.513264, 2.969976, 2.063948], [1.270977, 1.650948, 4.441362], [4.194977, 1.273052, 3.814432], [1.653023, 4.574948, 4.441362], [4.577023, 4.197052, 3.814432], [5.437264, -0.045976, 6.191845], [3.334736, 2.878024, 6.191845], [0.0, -0.0, -0.0], [2.924, 2.924, -0.0], [0.0, 0.0, 4.127897], [2.924, 2.924, 4.127897], [2.968718, -0.072265, 2.063948], [-0.044718, 2.851735, 2.063948], [2.879282, 0.072265, 6.191845], [0.044718, 2.996265, 6.191845]]}}, {"material": "Sr₀.₅Pb₀.₅ZrO₃", "is_an_ordered_model_of_an_alloy": true, "strains_along_the_cell_vectors_in_the_plane_percent": [0.33, 0.33], "principal_strains_in_the_plane_percent": [0.33, 0.33], "strain_along_the_growth_percent": -0.3, "mean_bonds_A": {"Zr–O": 2.106}, "mean_B_O_B_angles_degrees": {"in the plane": 157.1, "across the plane": 156.2}, "electronic_permittivity_r2scan": 5.02, "share_of_exact_exchange": 0.199, "orbitals_of_the_edges_r2scan": {"valence": {"O 2p": 0.771, "Pb 6s": 0.22}, "conduction": {"O 2s": 0.008, "O 2p": 0.017, "Zr 4d": 0.91, "Pb 6p": 0.062}}, "gap_eV": {"r²SCAN": 3.46, "HSE06": 4.205, "dielectric-dependent hybrid": 4.524, "that hybrid with spin–orbit coupling": 4.34}, "structure_before_relaxing_A": {"symbols": ["O", "O", "O", "O", "O", "O", "O", "O", "O", "O", "O", "O", "Zr", "Zr", "Zr", "Zr", "Sr", "Pb", "Sr", "Pb"], "cell": [[5.848, 0.0, 0.0], [0.0, 5.848, 0.0], [0.0, 0.0, 8.226921]], "positions": [[1.3158, 1.6082, -0.205684], [4.2398, 1.3158, 0.205684], [1.6082, 4.5322, -0.205684], [4.5322, 4.2398, 0.205684], [0.292384, 0.0, 2.05673], [2.631616, 2.924, 2.05673], [1.3158, 1.6082, 4.319145], [4.2398, 1.3158, 3.907776], [1.6082, 4.5322, 4.319145], [4.5322, 4.2398, 3.907776], [-0.292384, 0.0, 6.170191], [3.216384, 2.924, 6.170191], [0.0, 0.0, 0.0], [2.924, 2.924, 0.0], [0.0, 0.0, 4.11346], [2.924, 2.924, 4.11346], [2.924, 0.0, 2.05673], [0.0, 2.924, 2.05673], [2.924, 0.0, 6.170191], [0.0, 2.924, 6.170191]]}, "structure_after_relaxing_A": {"symbols": ["O", "O", "O", "O", "O", "O", "O", "O", "O", "O", "O", "O", "Zr", "Zr", "Zr", "Zr", "Sr", "Pb", "Sr", "Pb"], "cell": [[5.848, 0.0, 0.0], [0.0, 5.848, 0.0], [0.0, 0.0, 8.218107]], "positions": [[1.299397, 1.62648, 7.86039], [4.177313, 1.255996, 0.286919], [1.670687, 4.592004, 7.931189], [4.548603, 4.22152, 0.357717], [0.432239, 0.072097, 2.054527], [2.501835, 2.99434, 2.054527], [1.299397, 1.62648, 4.466771], [4.177313, 1.255996, 3.822135], [1.670687, 4.592004, 4.395972], [4.548603, 4.22152, 3.751336], [5.415761, -0.072097, 6.16358], [3.346165, 2.85366, 6.16358], [0.0, -0.0, 0.0], [2.924, 2.924, 0.0], [0.0, -0.0, 4.109054], [2.924, 2.924, 4.109054], [2.952299, -0.149931, 2.054527], [-0.063907, 2.845276, 2.054527], [2.895701, 0.149931, 6.16358], [0.063907, 3.002724, 6.16358]]}}], "superlattice": {"thicknesses_A": {"PbZrO₃": 22.7, "Sr₀.₅Pb₀.₅ZrO₃": 26.7}, "atoms_held": [1, 3, 6, 8, 11, 14, 17, 20, 23, 26, 29, 31, 34, 36, 39, 42, 45, 48, 51, 53, 56, 59, 63, 66, 70, 73, 76, 79, 82, 85, 89, 92, 95, 98, 102, 105, 108, 111, 115, 118], "structure_before_relaxing_A": {"symbols": ["O", "O", "O", "O", "O", "O", "O", "O", "O", "O", "O", "O", "O", "O", "O", "O", "O", "O", "O", "O", "O", "O", "O", "O", "O", "O", "O", "O", "O", "O", "O", "O", "O", "Zr", "Zr", "Zr", "Zr", "Zr", "Zr", "Zr", "Zr", "Zr", "Zr", "Zr", "Pb", "Pb", "Pb", "Pb", "Pb", "Pb", "Pb", "Pb", "Pb", "Pb", "Pb", "O", "O", "O", "O", "O", "O", "O", "O", "O", "O", "O", "O", "O", "O", "O", "O", "O", "O", "O", "O", "O", "O", "O", "O", "O", "O", "O", "O", "O", "O", "O", "O", "O", "O", "O", "O", "O", "O", "O", "Zr", "Zr", "Zr", "Zr", "Zr", "Zr", "Zr", "Zr", "Zr", "Zr", "Zr", "Zr", "Zr", "Sr", "Sr", "Sr", "Pb", "Pb", "Pb", "Sr", "Sr", "Sr", "Sr", "Pb", "Pb", "Pb"], "cell": [[5.848, 0.0, 0.0], [0.0, 5.848, 0.0], [0.0, 0.0, 49.412281]], "positions": [[1.270977, 1.650948, 49.098816], [1.270977, 1.650948, 7.942329], [1.270977, 1.650948, 16.198123], [4.194977, 1.273052, 8.569259], [4.194977, 1.273052, 16.825053], [1.653023, 4.574948, 49.098816], [1.653023, 4.574948, 7.942329], [1.653023, 4.574948, 16.198123], [4.577023, 4.197052, 8.569259], [4.577023, 4.197052, 16.825053], [0.410736, 0.045976, 2.063948], [0.410736, 0.045976, 10.319742], [0.410736, 0.045976, 18.575536], [2.513264, 2.969976, 2.063948], [2.513264, 2.969976, 10.319742], [2.513264, 2.969976, 18.575536], [1.270977, 1.650948, 4.441362], [1.270977, 1.650948, 12.697156], [1.270977, 1.650948, 20.95295], [4.194977, 1.273052, 3.814432], [4.194977, 1.273052, 12.070226], [4.194977, 1.273052, 20.32602], [1.653023, 4.574948, 4.441362], [1.653023, 4.574948, 12.697156], [1.653023, 4.574948, 20.95295], [4.577023, 4.197052, 3.814432], [4.577023, 4.197052, 12.070226], [4.577023, 4.197052, 20.32602], [5.437264, 5.802024, 6.191845], [5.437264, 5.802024, 14.447639], [3.334736, 2.878024, 6.191845], [3.334736, 2.878024, 14.447639], [3.334736, 2.878024, 22.703433], [-0.0, -0.0, 0.0], [-0.0, -0.0, 8.255794], [-0.0, -0.0, 16.511588], [2.924, 2.924, 8.255794], [2.924, 2.924, 16.511588], [-0.0, -0.0, 4.127897], [-0.0, -0.0, 12.383691], [-0.0, -0.0, 20.639485], [2.924, 2.924, 4.127897], [2.924, 2.924, 12.383691], [2.924, 2.924, 20.639485], [2.968718, 5.775735, 2.063948], [2.968718, 5.775735, 10.319742], [2.968718, 5.775735, 18.575536], [5.803282, 2.851735, 2.063948], [5.803282, 2.851735, 10.319742], [5.803282, 2.851735, 18.575536], [2.879282, 0.072265, 6.191845], [2.879282, 0.072265, 14.447639], [0.044718, 2.996265, 6.191845], [0.044718, 2.996265, 14.447639], [0.044718, 2.996265, 22.703433], [1.299397, 1.62648, 24.400243], [1.299397, 1.62648, 32.61835], [1.299397, 1.62648, 40.836457], [4.177313, 1.255996, 25.044879], [4.177313, 1.255996, 33.262986], [4.177313, 1.255996, 41.481093], [4.177313, 1.255996, 0.286919], [1.670687, 4.592004, 24.471042], [1.670687, 4.592004, 32.689149], [1.670687, 4.592004, 40.907256], [4.548603, 4.22152, 25.115677], [4.548603, 4.22152, 33.333784], [4.548603, 4.22152, 41.551891], [4.548603, 4.22152, 0.357717], [0.432239, 0.072097, 26.812487], [0.432239, 0.072097, 35.030594], [0.432239, 0.072097, 43.248701], [2.501835, 2.99434, 26.812487], [2.501835, 2.99434, 35.030594], [2.501835, 2.99434, 43.248701], [1.299397, 1.62648, 29.224731], [1.299397, 1.62648, 37.442838], [1.299397, 1.62648, 45.660945], [4.177313, 1.255996, 28.580095], [4.177313, 1.255996, 36.798202], [4.177313, 1.255996, 45.016309], [1.670687, 4.592004, 29.153932], [1.670687, 4.592004, 37.372039], [1.670687, 4.592004, 45.590146], [4.548603, 4.22152, 28.509296], [4.548603, 4.22152, 36.727403], [4.548603, 4.22152, 44.94551], [5.415761, 5.775903, 22.703433], [5.415761, 5.775903, 30.92154], [5.415761, 5.775903, 39.139647], [5.415761, 5.775903, 47.357754], [3.346165, 2.85366, 30.92154], [3.346165, 2.85366, 39.139647], [3.346165, 2.85366, 47.357754], [-0.0, -0.0, 24.75796], [-0.0, -0.0, 32.976067], [-0.0, -0.0, 41.194174], [2.924, 2.924, 24.75796], [2.924, 2.924, 32.976067], [2.924, 2.924, 41.194174], [2.924, 2.924, -0.0], [-0.0, -0.0, 28.867014], [-0.0, -0.0, 37.085121], [-0.0, -0.0, 45.303228], [2.924, 2.924, 28.867014], [2.924, 2.924, 37.085121], [2.924, 2.924, 45.303228], [2.952299, 5.698069, 26.812487], [2.952299, 5.698069, 35.030594], [2.952299, 5.698069, 43.248701], [5.784093, 2.845276, 26.812487], [5.784093, 2.845276, 35.030594], [5.784093, 2.845276, 43.248701], [2.895701, 0.149931, 22.703433], [2.895701, 0.149931, 30.92154], [2.895701, 0.149931, 39.139647], [2.895701, 0.149931, 47.357754], [0.063907, 3.002724, 30.92154], [0.063907, 3.002724, 39.139647], [0.063907, 3.002724, 47.357754]]}, "structure_after_relaxing_A": {"symbols": ["O", "O", "O", "O", "O", "O", "O", "O", "O", "O", "O", "O", "O", "O", "O", "O", "O", "O", "O", "O", "O", "O", "O", "O", "O", "O", "O", "O", "O", "O", "O", "O", "O", "Zr", "Zr", "Zr", "Zr", "Zr", "Zr", "Zr", "Zr", "Zr", "Zr", "Zr", "Pb", "Pb", "Pb", "Pb", "Pb", "Pb", "Pb", "Pb", "Pb", "Pb", "Pb", "O", "O", "O", "O", "O", "O", "O", "O", "O", "O", "O", "O", "O", "O", "O", "O", "O", "O", "O", "O", "O", "O", "O", "O", "O", "O", "O", "O", "O", "O", "O", "O", "O", "O", "O", "O", "O", "O", "O", "Zr", "Zr", "Zr", "Zr", "Zr", "Zr", "Zr", "Zr", "Zr", "Zr", "Zr", "Zr", "Zr", "Sr", "Sr", "Sr", "Pb", "Pb", "Pb", "Sr", "Sr", "Sr", "Sr", "Pb", "Pb", "Pb"], "cell": [[5.848, 0.0, 0.0], [0.0, 5.848, 0.0], [0.0, 0.0, 49.412281]], "positions": [[1.290535, 1.631216, 49.09317], [1.270977, 1.650948, 7.942329], [1.268165, 1.651863, 16.19166], [4.194977, 1.273052, 8.569259], [4.204295, 1.279426, 16.80643], [1.668601, 4.592704, 49.109636], [1.653023, 4.574948, 7.942329], [1.644951, 4.566709, 16.214453], [4.577023, 4.197052, 8.569259], [4.581758, 4.19362, 16.803424], [0.354969, 0.187526, 2.059389], [0.410736, 0.045976, 10.319742], [0.370014, 0.170378, 18.580334], [2.509658, 2.762855, 2.06309], [2.513264, 2.969976, 10.319742], [2.514076, 2.781, 18.573046], [1.258471, 1.653232, 4.42929], [1.270977, 1.650948, 12.697156], [1.297966, 1.628409, 20.964591], [4.199016, 1.281785, 3.819624], [4.194977, 1.273052, 12.070226], [4.195275, 1.272221, 20.362457], [1.628131, 4.555475, 4.411453], [1.653023, 4.574948, 12.697156], [1.675419, 4.59683, 20.937009], [4.560242, 4.207542, 3.862725], [4.577023, 4.197052, 12.070226], [4.567402, 4.211817, 20.378465], [5.432317, 5.929931, 6.192113], [5.437264, 5.802024, 14.447639], [3.300256, 2.779082, 6.18638], [3.334736, 2.878024, 14.447639], [3.287923, 2.793726, 22.692339], [0.010539, -0.061604, -0.011588], [0.0, 0.0, 8.255794], [-0.000816, -0.018296, 16.502772], [2.924, 2.924, 8.255794], [2.935781, 2.952365, 16.507424], [-0.000988, -0.040142, 4.138353], [0.0, 0.0, 12.383691], [0.013641, -0.055631, 20.645349], [2.936567, 2.964516, 4.125318], [2.924, 2.924, 12.383691], [2.927692, 2.968371, 20.642521], [2.989524, 5.995567, 2.040289], [2.968718, 5.775735, 10.319742], [2.983023, 5.979316, 18.599153], [5.869747, 2.685882, 2.074662], [5.803282, 2.851735, 10.319742], [5.849193, 2.724198, 18.564023], [2.905312, 0.151269, 6.18671], [2.879282, 0.072265, 14.447639], [0.063687, 2.878969, 6.176071], [0.044718, 2.996265, 14.447639], [0.038652, 2.731785, 22.694235], [1.305842, 1.637906, 24.44496], [1.299397, 1.62648, 32.61835], [1.291088, 1.639592, 40.838552], [4.229454, 1.322089, 25.07637], [4.177313, 1.255996, 33.262986], [4.191711, 1.277277, 41.488001], [4.192499, 1.272848, 0.270678], [1.68874, 4.627701, 24.487172], [1.670687, 4.592004, 32.689149], [1.669618, 4.603436, 40.908769], [4.499678, 4.291255, 25.072224], [4.548603, 4.22152, 33.333784], [4.526913, 4.249343, 41.54186], [4.558953, 4.216328, 0.251603], [0.431638, 0.175044, 26.809408], [0.432239, 0.072097, 35.030594], [0.434096, 0.15419, 43.244597], [2.490834, 2.984617, 26.808271], [2.501835, 2.99434, 35.030594], [2.490425, 2.985646, 43.243617], [1.300797, 1.636467, 29.200891], [1.299397, 1.62648, 37.442838], [1.308463, 1.632416, 45.612563], [4.218128, 1.314075, 28.542134], [4.177313, 1.255996, 36.798202], [4.222396, 1.309551, 44.978695], [1.665176, 4.608951, 29.139387], [1.670687, 4.592004, 37.372039], [1.692411, 4.623423, 45.563873], [4.494825, 4.28885, 28.534648], [4.548603, 4.22152, 36.727403], [4.512597, 4.274224, 44.972994], [5.443574, 6.012206, 22.700821], [5.422967, 5.926923, 30.917815], [5.415761, 5.775903, 39.139647], [5.443306, 6.007278, 47.350473], [3.316696, 2.831422, 30.918746], [3.346165, 2.85366, 39.139647], [3.285423, 2.792171, 47.359491], [0.011201, -0.057136, 24.758704], [0.0, 0.0, 32.976067], [-0.00228, -0.019782, 41.184015], [2.928536, 2.93454, 24.761445], [2.924, 2.924, 32.976067], [2.929536, 2.930868, 41.195972], [2.930013, 2.970728, -0.005519], [-0.001164, -0.044852, 28.871655], [0.0, 0.0, 37.085121], [0.013412, -0.053414, 45.289828], [2.931835, 2.934009, 28.856355], [2.924, 2.924, 37.085121], [2.928979, 2.928428, 45.292127], [2.959062, 5.718135, 26.804207], [2.952299, 5.698069, 35.030594], [2.959373, 5.706683, 43.250685], [5.809462, 2.666448, 26.801025], [5.784093, 2.845276, 35.030594], [5.806747, 2.707818, 43.252059], [2.905495, 0.155949, 22.700895], [2.894909, 0.139074, 30.916102], [2.895701, 0.149931, 39.139647], [2.905755, 0.155502, 47.351873], [0.065064, 2.842815, 30.906951], [0.063907, 3.002724, 39.139647], [0.041459, 2.735385, 47.361058]]}}, "run_times": ["r²SCAN relaxation of a strained layer in the DFT code, 4 runs (20 atoms): 61 to 142 s each on 16 vCPUs (Intel Xeon).", "r²SCAN bands and permittivity of a strained layer in the DFT code, 2 runs (20 atoms): 60 to 76 s each on 16 vCPUs (AMD EPYC).", "r²SCAN, HSE06, dielectric-dependent hybrid and spin–orbit levels of a strained layer in the DFT code, 2 runs (20 atoms): 194 to 239 s each on 16 vCPUs (Intel Xeon).", "r²SCAN relaxation of the superlattice (120 atoms): 636 s on 16 vCPUs (Intel Xeon)."]}